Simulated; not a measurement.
{"formula": "RbNaRuO3", "space_group": "C2/c", "property": "relaxed structure and formation energy", "method": {"name": "r²SCAN", "program": "dft", "known_error": "On oxides and halides in our tests, it missed measured formation enthalpies by 0.07 eV per atom and volumes by 1% on average. Its competing phases and elements may have used any of our builds. Put on one zero, their energies agreed within 0.13 meV per atom in nine of ten, but about one magnetic run in fifty ended in another state."}, "notes": ["A learned potential took the relaxation's first steps, and DFT finished it. No distortion of lower symmetry was looked for, except any that an order of spins or orbitals brings, so the crystal may be unstable against one.", "The hull is built from a list of measured and predicted phases of these elements, in the same method. Most of those were relaxed by a learned potential and then loosely by DFT, which in a few left the potential's cell as it was.", "In our tests the cohesive energies of 22 transition metals missed by 0.4 eV per atom on average, and a compound carries its elements' errors in proportion.", "A label such as O1 counts that element's sites, in the structure's order.", "The formation energy is relative to bcc Rb, bcc Na, hcp Ru and O₂ molecules.", "Our list of phases has no other structure of this formula, so none was compared."], "values": {"formation_energy_eV_per_atom": -1.415, "energy_above_hull_meV_per_atom": 57, "cohesive_energy_eV_per_atom": 4.19, "band_gap_eV": 0.84, "gap_is_direct": false, "least_direct_gap_eV": 0.92, "density_g_per_cm3": 4.74, "volume_Å3_per_atom": 15.04, "magnetic_order": "none", "dimensions_of_bonding": 3, "is_polar": false, "nearest_neighbours_Å": {"Ru–O": 1.85, "Na–O": 2.3, "Rb–O": 2.88}, "neighbours": {"Rb": "8 O at 2.88 to 3.06 Å [distorted RbO₈ cube]", "Na": "5 O (1 at 2.30, 2 at 2.38 and 2 at 2.39 Å) [distorted NaO₅ trigonal bipyramid]", "Ru": "5 O (1 at 1.85, 2 at 1.88 and 2 at 2.11 Å) [RuO₅ trigonal bipyramid]", "O1": "1 Ru at 1.85 Å, 1 Na at 2.30 Å and 4 Rb (2 at 2.88 and 2 at 2.93 Å)", "O2": "2 Ru at 1.88 and 2.11 Å (100° apart), 2 Na at 2.38 and 2.39 Å and 2 Rb at 2.99 and 3.06 Å"}, "shortest_distances_of_other_pairs_Å": {"Ru–Ru": 3.07, "Na–Ru": 3.2, "Rb–Na": 3.35, "Na–Na": 3.35, "Rb–Ru": 3.51, "Rb–Rb": 3.69}, "lowest_mixture_of_other_formulas": [{"formula": "Na3RuO4", "space_group": "C2/m", "share_of_atoms": 0.444, "formation_energy_eV_per_atom": -1.598, "structure_is_from": "the Materials Project"}, {"formula": "Rb3Ru2O6", "space_group": "R3", "share_of_atoms": 0.306, "formation_energy_eV_per_atom": -1.443, "structure_is_by_analogy": true}, {"formula": "Rb3RuO4", "space_group": "P-1", "share_of_atoms": 0.222, "formation_energy_eV_per_atom": -1.44, "structure_is_by_analogy": true}, {"formula": "Ru", "share_of_atoms": 0.028}], "energy_above_that_mixture_meV_per_atom": 57}, "structure": {"cell": {"a": 5.756, "b": 11.107, "c": 5.748, "beta": 100.85}, "sites": [["Rb", "4e", 0, 0.2325, 0.25], ["Na", "4e", 0, 0.9221, 0.25], ["Ru", "4e", 0, 0.5484, 0.25], ["O", "4e", 0, 0.7149, 0.25], ["O", "8f", 0.21, 0.4652, 0.4872]], "relaxed_in": "r²SCAN", "before_relaxation": {"source": "a calculated one from the Alexandria database", "space_group": "C2/c", "cell": {"a": 5.821, "b": 11.329, "c": 5.834, "beta": 100.45}, "sites": [["Rb", "4e", 0, 0.2341, 0.25], ["Na", "4e", 0, 0.9217, 0.25], ["Ru", "4e", 0, 0.5483, 0.25], ["O", "4e", 0, 0.7144, 0.25], ["O", "8f", 0.2085, 0.4659, 0.4873]]}}, "notes_on_the_results": {"notes": ["Through its 5 O, Na shares edges with 2 Na and 2 Ru, and corners with 5 Ru. Through its 5 O, Ru shares edges with 2 Na and 2 Ru, and corners with 5 Na. That count leaves out Rb.", "No lower state came from starting with parallel or opposed spins.", "The band gap is indirect, from the zone-boundary point k = (0, 1, 0) to a point near k = (0.54, 0, −0.02). The least direct gap lies at a point near k = (0.23, 1, 0.05). Here k is in the reciprocal axes of the conventional cell.", "At its size, the gap in r²SCAN is typically 20 to 40% too narrow, by our tests, and can be under half the real one."]}, "run_times": {"relaxation_and_ground_state": ["The learned potential PET-MAD, first guess at the structure, which DFT may not use (12 atoms): 14 s on 4 vCPUs (Intel Xeon).", "r²SCAN single point, 5 runs (12 atoms): from 11 s (80 k-points, light settings) to 31 s (80 k-points, spin-polarised, light settings) on 4 vCPUs (Intel Xeon), summing to 1.8 min.", "r²SCAN relaxation (12 atoms, 5×5×5 k-mesh, 7 steps): 9 s on 16 vCPUs (Intel Xeon).", "r²SCAN single point with band energies (12 atoms, 135 k-points, bands at 236 k-points): 12 s on 16 vCPUs (Intel Xeon).", "r²SCAN single point with band energies (12 atoms, 135 k-points, bands at 26 k-points): 21 s on 4 vCPUs (Intel Xeon).", "Together these used 15 vCPU-minutes."]}}